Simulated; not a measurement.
{"formula": "Rb2ZnSnF6", "space_group": "Fm-3m", "property": "relaxed structure and formation energy", "method": {"name": "r²SCAN", "program": "dft", "known_error": "On oxides and halides in our tests, it missed measured formation enthalpies by 0.07 eV per atom and volumes by 1% on average. Its competing phases and elements may have used any of our builds. Put on one zero, their energies agreed within 0.13 meV per atom in nine of ten, but about one magnetic run in fifty ended in another state."}, "notes": ["A learned potential took the relaxation's first steps, and DFT finished it. No distortion of lower symmetry was looked for, except any that an order of spins or orbitals brings, so the crystal may be unstable against one.", "The values with spin–orbit coupling rest on a further run, with no atom moved. All the others leave it out.", "The hull is built from a list of measured and predicted phases of these elements, in the same method. Most of those were relaxed by a learned potential and then loosely by DFT, which in a few left the potential's cell as it was.", "The formation energy is relative to bcc Rb, hcp Zn, grey Sn and F₂ molecules.", "Our list of phases has no other structure of this formula, so none was compared.", "The gap of a halide in r²SCAN is typically 25 to 35% too narrow, by our tests."], "structure": {"cell": {"a": 8.771}, "sites": [["Rb", "8c", 0.25, 0.25, 0.25], ["Zn", "4a", 0, 0, 0], ["Sn", "4b", 0.5, 0.5, 0.5], ["F", "24e", 0.232, 0, 0]], "relaxed_in": "r²SCAN", "before_relaxation": {"source": "a calculated one from the Alexandria database", "space_group": "Fm-3m", "cell": {"a": 8.916}, "sites": [["Rb", "8c", 0.25, 0.25, 0.25], ["Zn", "4a", 0, 0, 0], ["Sn", "4b", 0.5, 0.5, 0.5], ["F", "24e", 0.2333, 0, 0]]}}, "values": {"formation_energy_eV_per_atom": -2.684, "energy_above_hull_meV_per_atom": 76, "cohesive_energy_eV_per_atom": 3.83, "band_gap_eV": 3.59, "gap_is_direct": false, "least_direct_gap_eV": 4.29, "density_g_per_cm3": 4.62, "volume_Å3_per_atom": 16.87, "magnetic_order": "none", "formation_energy_with_spin_orbit_eV_per_atom": -2.68, "band_gap_with_spin_orbit_eV": 3.56, "least_direct_gap_with_spin_orbit_eV": 4.26, "dimensions_of_bonding": 3, "is_polar": false, "nearest_neighbours_Å": {"Zn–F": 2.04, "Sn–F": 2.35, "Rb–F": 3.11}, "neighbours": {"Rb": "12 F at 3.11 Å [RbF₁₂ cuboctahedron]", "Zn": "6 F at 2.04 Å [ZnF₆ octahedron]", "Sn": "6 F at 2.35 Å [SnF₆ octahedron]", "F": "1 Zn at 2.04 Å, 1 Sn at 2.35 Å (Zn–F–Sn 180°) and 4 Rb at 3.11 Å"}, "shortest_distances_of_other_pairs_Å": {"Rb–Zn": 3.8, "Rb–Sn": 3.8}, "lowest_mixture_of_other_formulas": [{"formula": "RbSnF3", "space_group": "P2_1/c", "share_of_atoms": 0.5, "formation_energy_eV_per_atom": -2.703, "structure_is_from": "the Materials Project"}, {"formula": "RbZnF3", "space_group": "Pm-3m", "share_of_atoms": 0.5, "formation_energy_eV_per_atom": -2.817, "structure_is_by_analogy": true}], "energy_above_that_mixture_meV_per_atom": 76}, "notes_on_the_results": {"notes": ["Through its 6 F, Zn shares corners with 6 Sn. Through its 6 F, Sn shares corners with 6 Zn. That count leaves out Rb.", "No moments survive from a start with parallel spins.", "The band gap is indirect, from X to L. The least direct gap lies at a point near k = (0.61, 0.44, 0.44). Here k is in the reciprocal axes of the conventional cell."]}, "run_times": {"relaxation_and_ground_state": ["The learned potential PET-MAD, first guess at the structure, which DFT may not use (10 atoms): 11 s on 4 vCPUs (AMD EPYC).", "r²SCAN single point, 3 runs (10 atoms): from 6 s (6×6×6 k-mesh) to 7 s (4×4×4 k-mesh, spin-polarised) on 4 vCPUs (Intel Xeon), summing to 19 s.", "r²SCAN relaxation (10 atoms, 4×4×4 k-mesh, 5 steps): 7 s on 4 vCPUs (Intel Xeon).", "r²SCAN single point with band energies, 2 runs (10 atoms, 4×4×4 k-mesh, bands at 32 k-points): 6 to 10 s each on 4 vCPUs (Intel Xeon).", "r²SCAN+SOC single point with band energies (10 atoms, 4×4×4 k-mesh, bands at 10 k-points): 12 s on 4 vCPUs (Intel Xeon).", "Together these used 4.3 vCPU-minutes."]}}